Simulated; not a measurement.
{"formula": "KNiF3", "space_group": "Pm-3m", "property": "relaxed structure and ground state", "method": {"name": "MS2", "program": "VASP 6.6.1", "in_general": "The crystal is relaxed with density functional theory in VASP, a plane-wave PAW code, using MS2, a meta-GGA functional, with spin. DFT starts from a learned potential's guess (PET-MAD or PET-OMat) where that lies near the starting structure, and from the starting structure too where the guess goes far. A few collinear magnetic orders are tried wherever a moment survives, and the relaxation keeps the starting symmetry unless such an order lowers it. All this is at 0 K, for perfectly ordered crystals, without zero-point energy, spin–orbit coupling, a Hubbard U or long-range dispersion forces. VASP gives the energies, forces and stresses, and our own optimiser moves the atoms and the cell, with the stress corrected for the finite cutoff. In our tests, runs on one structure settled in states up to 0.17 eV per atom apart, and volumes were up to 8% too small."}, "structure": {"cell": {"a": 4.007}, "sites": [["K", "1a", 0, 0, 0], ["Ni", "1b", 0.5, 0.5, 0.5], ["F", "3c", 0, 0.5, 0.5]], "relaxed_in": "MS2", "starting_structure": "a measured one from the Crystallography Open Database", "before_relaxation": {"space_group": "Pm-3m", "cell": {"a": 4}, "sites": [["K", "1a", 0, 0, 0], ["Ni", "1b", 0.5, 0.5, 0.5], ["F", "3c", 0, 0.5, 0.5]]}}, "values": {"volume_Å3_per_atom": 12.86, "density_g_per_cm3": 4.0, "formation_energy_eV_per_atom": -2.395, "band_gap_eV": 3.37, "least_direct_gap_eV": 3.4, "magnetic_order": "antiferromagnetic", "net_spin_moment_μB_per_formula_unit": 0.0, "largest_atomic_spin_moment_μB": 1.66}, "measured": ["Measured at an unlisted temperature: a = 4.000 Å (Wyckoff, The Structure of Crystals, second edition, 1931; COD 5910032). Cells that old were often given in kX units, and so may be 0.2% too short. The relaxed volume is 0.5% larger."], "notes_on_the_results": {"notes": ["Relaxed KNiF₃: space group Pm-3m, 5 atoms in the primitive cell, 12.86 Å³ per atom, 4.00 g/cm³", "Neighbours: K has 12 F at 2.83 Å [KF₁₂ cuboctahedron]. Ni has 6 F at 2.00 Å [NiF₆ octahedron]. F has 2 Ni at 2.00 Å (180° apart) and 4 K at 2.83 Å. The shortest K–Ni distance is 3.47 Å.", "Formation energy: −2.395 eV per atom, from bcc K (space group Im-3m), ferromagnetic fcc Ni (space group Fm-3m) and F₂ molecules.", "Magnetism: antiferromagnetic, with no net moment. Spins are opposed in all of the Ni–Ni pairs at 4.01 Å and in none at 5.67 Å. The spins form alternating (111) layers, 2.3 Å apart. The pairs that F bridges at over 140° are Ni–F–Ni at 4.01 Å (180°), all opposed. The moments within atomic spheres, whose radii are about 0.4 of each atom's shortest bond and so grow with it, are Ni ±1.66 μB.", "This is the lowest state found from five collinear starts. On the structure relaxed from parallel spins, rougher runs with fewer k-points give the states these energies in meV per Ni, by the share of Ni–Ni pairs that are opposed: this order (all at 4.02 Å), −118; 2/3 at 4.02 Å, −82; 1/3 at 4.02 Å, −41; parallel, 0. With each relaxed and with the full k-points, this state lies 112 meV per Ni below parallel spins. The list leaves out the state without moments, which lies at +1374.", "Band gap (MS2): 3.37 eV, indirect. The least direct gap is 3.40 eV. That is in the zone of the magnetic cell, which is twice as large as the crystal's primitive cell and folds its bands."]}, "run_times": {"this_calculation": ["VASP, MS2 single point, 10 runs: from 45 s (5 atoms, 5×5×5 k-mesh, light settings) to 5.7 min (10 atoms, 6×6×6 k-mesh, spin-polarised) on 4 vCPUs, summing to 25 min.", "The learned potential PET-OMat, finite-difference Hessian to precondition DFT's relaxation, 2 runs: 7 s (5 atoms) and 8 s (10 atoms) on 4 vCPUs (Intel Xeon).", "VASP, MS2 relaxation (5 atoms, 5×5×5 k-mesh, spin-polarised, 3 steps): 4.6 min on 4 vCPUs (AMD EPYC).", "VASP, MS2 relaxation (10 atoms, 4×4×4 k-mesh, spin-polarised, 3 steps): 7.2 min on 16 vCPUs (AMD EPYC).", "VASP, MS2 single point with band energies (10 atoms, 6×6×6 k-mesh, bands at 38 k-points, spin-polarised): 5.9 min on 16 vCPUs (AMD EPYC).", "Together these used 5.5 vCPU-hours."]}}